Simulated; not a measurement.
{"formula": "BaSr2MgSe4", "space_group": "Cmcm", "property": "band gap", "method": {"name": "HSE06, without phonons or spin–orbit coupling, but for the values that name the coupling", "program": "dft", "known_error": "In our tests on 150 semiconductors to which it gave 1 to 4 eV, HSE06 missed the measured gap by 0.3 eV on average, and was up to about 1 eV too narrow in ionic ones."}, "notes": ["In our tests on 16 gaps under 4 eV, HSE06 with the coupling was 0.2 eV narrower than measured on average, and it can be 1 eV narrower in an ionic crystal.", "Coordinates of k are in the reciprocal axes of the conventional cell."], "structure": {"cell": {"a": 4.376, "b": 14.689, "c": 15.146}, "sites": [["Ba", "4c", 0, 0.1161, 0.25], ["Sr", "8f", 0, 0.3689, 0.0504], ["Mg", "4c", 0, 0.8451, 0.25], ["Se", "4a", 0, 0, 0], ["Se", "4c", 0, 0.4422, 0.25], ["Se", "8f", 0, 0.267, 0.624]], "relaxed_in": "r²SCAN+rVV10", "starting_structure": "a calculated one from the Alexandria database"}, "values": {"band_gap_eV": 2.8, "gap_type": "indirect", "valence_top_at": "Γ", "conduction_bottom_at": "zone-boundary point k = (0, 1, 0)", "least_direct_gap_eV": 3.02, "least_direct_gap_at": "zone-boundary point k = (0, 1, 0)", "band_gap_with_spin_orbit_eV": 2.73}, "ground_state": {"method": "r²SCAN+rVV10", "program": "dft", "energy_above_hull_meV_per_atom": 49, "band_gap_eV": 2.37, "magnetic_order": "none"}, "notes_on_the_results": {"notes": ["The gap with spin–orbit coupling is HSE06's, less the 0.07 eV that the coupling takes from the gap in r²SCAN on this structure."]}, "run_times": {"this_property": ["HSE06 single point with band energies (16 atoms, 24 k-points, bands at 3 k-points): 42 s on 32 vCPUs (Intel Xeon).", "r²SCAN single point, 2 runs (16 atoms): 14 s (24 k-points) and 28 s (80 k-points) on 4 vCPUs (AMD EPYC).", "r²SCAN single point with band energies (16 atoms, 24 k-points, bands at 60 k-points): 15 s on 16 vCPUs (AMD EPYC).", "r²SCAN single point with band energies (16 atoms, 24 k-points, bands at 10 k-points): 20 s on 4 vCPUs (AMD EPYC).", "r²SCAN+SOC single point with band energies (16 atoms, 24 k-points, with a search for the band edges over many further k-points): 29 s on 16 vCPUs (AMD EPYC).", "Together these used 38 vCPU-minutes.", "Of these, the runs added for a study of the band edges with spin–orbit coupling (methods run: r²SCAN, r²SCAN+SOC) used 16 vCPU-minutes.", "A calculation may also rest on runs that weren't added for it."]}}